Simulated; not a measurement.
{"formula": "NpBrClF", "space_group": "R3m", "property": "magnetic ground state among collinear orders", "method": {"name": "r²SCAN+rVV10", "program": "dft", "known_error": "On compounds of Ce, Yb and the actinides in our tests, it told rightly whether a magnet has a net moment or is an antiferromagnet in 29 of 41, and gave moments to 30 of 43 that have no magnetic order."}, "notes": ["The moments are spins alone, and a site's is that within a sphere whose radius is about 0.4 of its atom's shortest bond.", "The values with spin–orbit coupling rest on a further run, with no atom moved and the spins started along c. All the others leave it out. A small change in an actinide's spin doesn't show that the coupling matters little.", "A partly filled 5f shell has several states in r²SCAN, and a calculation can end in one that is up to 0.1 eV per atom above the lowest, with another gap and another ranking of the magnetic orders.", "The moments on neptunium are the spins alone, without the orbital moment, which opposes the spin and is usually as large or larger. The real moments on neptunium, and their order, may be quite different, or they may vanish.", "r²SCAN puts the filled 5f levels of neptunium too high and the empty ones too low, so the real gap may be much wider than r²SCAN's, as it was by 1.5 to 2 eV in our tests of three dioxides.", "With spin–orbit coupling a gap in r²SCAN+rVV10 is usually too narrow, so it needn't be nearer the real one than the gap without."], "caution": "Some of these results are doubtful; see the notes after them.", "structure": {"cell": {"a": 4.126, "c": 19.955}, "sites": [["Np", "3a", 0, 0, 0], ["Br", "3a", 0, 0, 0.4326], ["Cl", "3a", 0, 0, 0.2473], ["F", "3a", 0, 0, 0.668]], "relaxed_in": "r²SCAN+rVV10", "starting_structure": "a calculated one from the Alexandria database"}, "values": {"magnetic_order": "ferromagnetic", "kind_of_order_is_decided_in_this_method": false, "net_moment_μB_per_formula_unit": 4.0, "magnetisation_T": 0.48, "site_moments_μB": {"Np": 3.49}, "with_spin_orbit": {"sizes_of_spin_moments_μB": {"Np": 3.36}, "net_spin_moment_μB_per_formula_unit": 3.88}, "without_it_on_the_same_k_points": {"sizes_of_spin_moments_μB": {"Np": 3.49}, "net_spin_moment_μB_per_formula_unit": 4.0}, "list_of_orders": [{"order": "parallel spins", "energy_meV_per_magnetic_atom": 0}, {"order": "spins opposed in none of the Np–Np pairs at 4.13 Å, all at 7.07 Å and none at 7.15 Å", "energy_meV_per_magnetic_atom": 0.0}, {"order": "spins opposed in 1/3 of the Np–Np pairs at 4.13 Å, 1/6 at 7.07 Å and 2/3 at 7.15 Å", "energy_meV_per_magnetic_atom": 2.6}, {"order": "spins opposed in 2/3 of the Np–Np pairs at 4.13 Å, 2/3 at 7.07 Å and 2/3 at 7.15 Å", "energy_meV_per_magnetic_atom": 4.0}]}, "ground_state": {"method": "r²SCAN+rVV10", "program": "dft", "energy_above_hull_meV_per_atom": 17}, "notes_on_the_results": {"notes": ["By their coarse meshes of k-points, the list's energies can be several meV off.", "The magnetic order is undecided, since the lowest states are too close to rank with confidence. One of them has opposed spins and no net moment, and the values are for another.", "This is the lowest state found from 11 collinear starts. The list's distances and energies, per Np, are from rougher runs with fewer k-points, on the structure relaxed from parallel spins. With the full k-points, and relaxed only where that promised a gain, the best other state lies within 0.1 meV per Np of it. In the rougher runs, an opposed order at +2.6 meV per Np has a gap in r²SCAN+rVV10 that is 0.06 eV wider than parallel spins'. The list leaves out further states, from +4.1 up."]}}